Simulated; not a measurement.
{"formula": "MnSc2HfS6", "space_group": "R3", "property": "altermagnetism and spin splitting", "method": {"name": "r²SCAN", "program": "dft", "known_error": "Its classing of a given order agreed with a second analysis for all 137 antiferromagnets in our tests, so it is as sure as the calculated order and structure."}, "notes": ["The values leave out spin–orbit coupling.", "The remaining notes are on the crystal's structure and ground state.", "r²SCAN can choose the wrong magnetic order, or give one to a crystal that really has none."], "caution": "The crystal's structure or ground state is in some doubt; see the notes after the results.", "values": {"is_altermagnet": false, "largest_spin_moment_within_a_sphere_μB": 4.3}, "structure": {"cell": {"a": 6.414, "c": 17.565}, "sites": [["Mn", "3a", 0, 0, 0], ["Sc", "3a", 0, 0, 0.1947], ["Sc", "3a", 0, 0, 0.6974], ["Hf", "3a", 0, 0, 0.5062], ["S", "9b", -0.0024, 0.3073, 0.6007], ["S", "9b", 0.0095, 0.6916, 0.1005]], "relaxed_in": "r²SCAN", "starting_structure": "a calculated one from the Alexandria database"}, "ground_state": {"method": "r²SCAN", "program": "dft", "energy_above_hull_meV_per_atom": 57, "magnetic_order": "antiferromagnetic"}, "notes_on_the_results": {"notes": ["In the calculated order, spins are parallel out to 6.41 Å, and opposed in all of the Mn–Mn pairs at 6.93 Å and in all at 9.44 Å. The real crystal's pattern can be another.", "It isn't an altermagnet, since a translation takes one spin's atoms to the other's, which makes the two spins' bands the same at every k-point. None of the orders that were searched is one.", "The remaining notes are on the crystal's structure and ground state.", "Without a U, the gap in r²SCAN of a compound with moments on an open d shell can be several times too narrow."]}}